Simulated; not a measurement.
{"formula": "Sc2PtAlS", "space_group": "P4/nmm", "property": "orbital make-up of the electronic states", "method": {"name": "r²SCAN, with Löwdin's projections of the states", "program": "our DFT code", "known_error": "In our tests on 61 crystals, our DFT code and VASP agreed within 0.05 eV on a centre and 1 point on a share nine times in ten, but another choice of orbitals often changes a share by 10 to 60% of itself, and typically moves a centre by 0.1 eV, or by 0.3 for an early metal's d and 0.7 for a metal's p."}, "notes": ["Our DFT code projects the states on free atoms' orbitals, made orthogonal by Löwdin's method, and our own script averages over energy, so counts and shares are approximate.", "A shell's centre is the mean energy of the middle 80% of its filled states, over all its element's atoms, and its marks are the means around their 10% and 90% points. Its count includes its share of the bonds, so a formally empty shell has one too.", "Energies are from the Fermi level, and states are counted down to −12 eV, or −17 for Sc 3d, Al 3p and S 3p. A shell may have gaps between its marks, so its centre is a mean and needn't be a level. Weight in a distant band can pull a mark far out, and the centre too.", "Densities of states are of both spins, and are converged to about 5%, except beside narrow peaks and in dips. Those at the Fermi level are averaged over about 0.1 eV, so beside a steep edge they take in its tail.", "The rest of the states lies in shells that aren't named, such as most elements' outer s, or in no orbital, as between the atoms. Most metals' empty p shells aren't projected on, so their neighbours' counts and shares take in part of that weight.", "The d shell of Sc is wide enough to take in part of the neighbours' states, so its weight in the filled states and at the Fermi level can be too high.", "These states are calculated without spin–orbit coupling, which would split Pt 5d."], "values": {"filled_shells": {"Sc 3d": {"electrons_per_atom": 1.8, "centre_eV": -2.8, "lower_mark_eV": -7.0, "upper_mark_eV": -0.2}, "Pt 5d": {"electrons_per_atom": 9.0, "centre_eV": -4.04, "lower_mark_eV": -5.2, "upper_mark_eV": -2.6}, "Al 3p": {"electrons_per_atom": 2.3, "centre_eV": -4.13, "lower_mark_eV": null, "upper_mark_eV": -0.5}, "S 3p": {"electrons_per_atom": 4.8, "centre_eV": -5.26, "lower_mark_eV": -6.5, "upper_mark_eV": -4.1}}, "states_at_the_fermi_level_per_eV_per_atom": 0.54, "mean_states_per_eV_per_atom_in_ranges_from_the_fermi_level": {"−1.5 to 0 eV": 0.42, "−0.3 to 0 eV": 0.65, "0 to 0.3 eV": 0.5, "0 to 1.5 eV": 0.73}, "shares_at_the_fermi_level_percent": {"Sc 3d": 58, "Al 3p": 15, "Pt 5d": 11, "S 3p": 2, "the rest": 13}, "states_at_the_fermi_level_per_eV_per_atom_of_its_element": {"Sc 3d": 0.78, "Pt 5d": 0.31, "Al 3p": 0.41, "S 3p": 0.049}}, "structure": {"origin_choice": 2, "cell": {"a": 3.807, "c": 12.386}, "sites": [["Sc", "2c", 0.25, 0.25, 0.1995], ["Sc", "2c", 0.25, 0.25, 0.6169], ["Pt", "2c", 0.25, 0.25, 0.8527], ["Al", "2a", 0.75, 0.25, 0], ["S", "2c", 0.25, 0.25, 0.4054]], "relaxed_in": "r²SCAN", "starting_structure": "a calculated one from the Alexandria database"}, "ground_state": {"method": "r²SCAN", "program": "our DFT code", "energy_above_hull_meV_per_atom": 93, "magnetic_order": "none"}, "notes_on_the_results": {"notes": ["Part of Al 3p lies far down, among the s bands, which pull its lower mark down to −8.1 eV, so that isn't given as a value.", "Within 1.5 eV of the Fermi level the density of states, per eV and atom and averaged over about 0.1 eV, is highest (1.10) at the upper end of that range. Within 1.5 eV of the Fermi level it is lowest (0.19) at the lower end of that range."]}, "run_times": {"this_property": ["Our DFT code, r²SCAN single point with density of states (10 atoms, 243 k-points, 1,734-point k-mesh for the density of states): 12 s on 16 vCPUs (AMD EPYC)."]}}